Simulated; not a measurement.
{"formula": "Cr2Pd9Au", "space_group": "P4/mmm", "property": "Mössbauer parameters", "of": {"nucleus": "197Au"}, "method": {"name": "r²SCAN", "program": "dft", "known_error": "Those of linear gold(I) were 11 to 38% too small, and those of square-planar gold(III) up to 1.9 mm/s off, most of all where the measured one is near zero. These runs use the DFT code's usual PAW data, as the ground state did."}, "notes": ["The hyperfine field rests on the calculated magnetic order, leaves out its orbital and dipolar parts, which can be as large, and isn't given as a value. It has hardly been tested at this nucleus, and may be several times off.", "Spin–orbit coupling is left out, which can move the gradients at and beside Au. In our tests it moved some heavy elements' by next to nothing, and Bi's in Bi₂Se₃ by over half.", "The gradients are those of the magnetic state, whose order, uneven filling of the orbitals or slight distortion can give a site a gradient or an asymmetry that the structure's symmetry forbids.", "The remaining notes are on the crystal's structure and ground state.", "r²SCAN puts the magnetic metals Cr, Fe and Co too low in energy beside many of their compounds, so one that has been made can seem unstable, most of all where that element is among its competing phases.", "r²SCAN can give a metal moments that are too large, or that the real one lacks, and can choose the wrong order."], "structure": {"cell": {"a": 3.913, "c": 11.754}, "sites": [["Cr", "2g", 0, 0, 0.3345], ["Pd", "1c", 0.5, 0.5, 0], ["Pd", "2e", 0, 0.5, 0.5], ["Pd", "2h", 0.5, 0.5, 0.3374], ["Pd", "4i", 0, 0.5, 0.174], ["Au", "1a", 0, 0, 0]], "relaxed_in": "r²SCAN", "starting_structure": "a calculated one from the Alexandria database"}, "values": {"sites": {"Au": {"isomer_shift_mm_per_s": null, "quadrupole_splitting_mm_per_s": 0.24, "Vzz_1e21_V_per_m2": 2.3, "asymmetry": 0, "Vzz_axis": "along c", "contact_hyperfine_field_T": null}}}, "ground_state": {"method": "r²SCAN", "program": "dft", "energy_above_hull_meV_per_atom": 1, "magnetic_order": "antiferromagnetic"}, "notes_on_the_results": {"notes": ["The parameters are for atoms at rest. Velocities are for the γ ray of 77.3 keV. The splitting has the sign of eQVzz, for the ground level's tabulated quadrupole moment Q of +547 mb (Stone, IAEA, INDC(NDS)-0833, 2021).", "At Au the isomer shift comes out as +1.38 mm/s.", "At Au the calculation gives a contact hyperfine field of zero.", "By Löwdin's projections in the DFT code, Au's d orbitals hold 9.71 electrons, and dxy + dx²−y² − (dxz + dyz)/2 − dz² is −0.01, with z along the axis of Vzz. These counts move charge from anions to cations, so they compare only between sites with like neighbours, and to about 0.03 electron. A positive imbalance makes Vzz more positive, but uneven p orbitals, which aren't counted, often outweigh it.", "The isomer shift is against a source in Pt, from the density at the nucleus by a straight line that is fitted to the measured shifts of 12 sites. It misses those by nearly a fifth of their range, so the shift isn't given as a value."]}, "run_times": {"this_property": ["r²SCAN single point with electric field gradients (24 atoms, 512 k-points, spin-polarised): 2.3 min on 16 vCPUs (Intel Xeon).", "r²SCAN single point with electric field gradients on a coarser k-mesh as a check (24 atoms, 294 k-points, spin-polarised): 2.2 min on 16 vCPUs (Intel Xeon).", "r²SCAN single point (24 atoms, 294 k-points, spin-polarised): 97 s on 16 vCPUs (AMD EPYC).", "Together these used 98 vCPU-minutes."]}}